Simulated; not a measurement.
{"title": "Self-diffusion of Os in OsAl, by Os vacancies", "series": ["Guests in OsAl, on the Os site"], "method": "Plane-wave PAW DFT in our DFT code, in a neutral periodic cell of the ideal crystal, of fixed size, at 0 K, with no zero-point energy or spin–orbit coupling. The learned potential PET-MAD-S 1.6 proposed starting structures, and gives none of the values. r²SCAN relaxed them with quicker settings: a 2×2×2 k-mesh, a smearing of 0.2 eV, coarser grids, larger cores for a host's late metals, and plane waves that fade out around 390 eV. r²SCAN's energies are single points at those structures, on a 5×5×5 mesh (interpolated from a coarser one) with that cutoff at 570 eV and a search for lower electronic and magnetic states, and are extrapolated from a smearing of 0.1 eV to none. PBEsol, RPBE and optB86b-vdW gave single points on the coarse mesh, with spin only where r²SCAN has moments and with those structures stretched to each one's own lattice, and take r²SCAN's correction for the mesh.", "search": "The potential found 6 forms and tried 46 paths between them. r²SCAN then made 7 relaxations, screened the saddles that could matter by single points, and made 3 climbing-image elastic bands, from bent starts. No saddle's vibrations were calculated. The search allows one vacancy, within 5.4 Å of the guest, and at most one host atom on a wrong site, so it leaves out clusters of vacancies. This is diffusion through the perfect lattice, while in a real film grain boundaries are often much faster.", "definitions": "The guest is one marked atom of the host's. The migration barrier is the highest saddle of the lowest path found on which the guest can travel without end, over the defect's lowest form. The activation energy also has the cost of making the vacancy. A removed host atom goes to a reservoir at either of two limits. Each is where the host meets that pure element (hexagonal close-packed Os; face-centred cubic Al) or, if that comes first, where the other element's vacancies cost nothing. Each method has its own limits, which are named as in r²SCAN. These are outer bounds, which ignore antisites, the host's other compounds and any that the guest would form. A relaxation volume is by how much the defect would swell a free crystal, and directions are on the conventional cell's three axes.", "known_errors": "Against measurements, the main method's activation energies with equilibrium vacancies, taken at a pure element's chemical potential or midway between the two and not at these records' narrower limits, were 51% off on average (2.25 eV, and at worst 101% too high, for Mo in MoSi₂) for 10 cases in TiC, ZrC, NbC, NiAl, MoSi₂, TiSi₂, CoSi₂ and TiN, and 9 were too high. That misses our mark for the values. The other functionals erred alike. The cell's size and the search's limits explain a part. The rest, which wasn't tested, is probably that real samples are off stoichiometry, and diffuse by clusters of defects or along boundaries. So diffusion in a real film may be many decades faster. The barrier wasn't checked apart from the other terms. In tests, a final mesh 1.6 times as dense moved 9 barriers by 0.01 eV on average (0.4% of their size, and 0.03 eV at most), and 21 vacancies' formation energies by 0.03 eV on average (1.4% of their size, and 0.13 eV at most). Cells of twice the size moved 14 barriers by 0.09 eV on average (3.0% of their size, and 0.39 eV at most), and 12 vacancies' formation energies by 0.07 eV on average (2.3% of their size, and 0.29 eV at most). VASP in our DFT code's place moved 7 barriers by 0.01 eV on average (0.3% of their size, and 0.02 eV at most), and 4 vacancies' formation energies by 0.01 eV on average (0.3% of their size, and 0.02 eV at most). The search can miss a lower path or form. Of 53 routes that a test searched again, twice as hard and with other potentials, 4 ended with a saddle or a resting form over 0.1 eV lower, and 2 with one that much higher, by up to 23% of the barrier. ", "doubts": ["Some of these results are doubtful; see the notes after them."], "host": {"name": "OsAl", "structure": "CsCl type", "space_group": "Pm-3m (221)", "r²SCAN lattice constants, Å": [2.998, 2.998, 2.998], "r²SCAN bulk modulus, GPa": 253, "supercell": "108 sites, at least 12.72 Å from their images", "formation energy, eV per atom": {"r²SCAN": -0.44, "PBEsol": -0.35, "RPBE": -0.36, "optB86b-vdW": -0.37}, "r²SCAN mean Bader charges, e": {"Os": -2.29, "Al": 2.29}, "r²SCAN chemical potentials, in eV from the pure elements'": {"Os-rich": {"Os": 0.0, "Al": -0.89}, "Al-rich": {"Os": -0.89, "Al": 0.0}}}, "values": {"migration barrier, eV": {"r²SCAN": 2.83, "PBEsol": 2.98, "RPBE": 2.72, "optB86b-vdW": 2.78}, "vacancy's formation energy, eV": {"against pure Os": {"r²SCAN": 1.46, "PBEsol": 1.39, "RPBE": 1.25, "optB86b-vdW": 1.36}, "Os-rich": {"r²SCAN": 1.46, "PBEsol": 1.39, "RPBE": 1.25, "optB86b-vdW": 1.36}, "Al-rich": {"r²SCAN": 0.57, "PBEsol": 0.69, "RPBE": 0.53, "optB86b-vdW": 0.63}}, "activation energy with equilibrium vacancies, eV": {"Os-rich": {"r²SCAN": 4.29, "PBEsol": 4.37, "RPBE": 3.97, "optB86b-vdW": 4.15}, "Al-rich": {"r²SCAN": 3.4, "PBEsol": 3.66, "RPBE": 3.25, "optB86b-vdW": 3.41}}, "directions": "That barrier is for travel in all three dimensions.", "agreement": "r²SCAN, PBEsol, RPBE and optB86b-vdW put the migration barrier from 2.72 to 2.98 eV, a spread of 9% of r²SCAN's value."}, "rates": {"about": "Each is log₁₀ of a rate in s⁻¹, as ν exp(−E/kT) with that functional's energy. ν is 2.8 THz, the frequency in a sine-shaped well of the limiting hop's r²SCAN height, length and mass. That leaves out the entropy and the number of equivalent hops, which can add two or more decades, and an error of 0.1 eV is 0.75 decades at 400 °C.", "one vacancy's passages over the highest saddle": {"100 °C": {"r²SCAN": -25.8, "PBEsol": -27.8, "RPBE": -24.3, "optB86b-vdW": -25.1}, "400 °C": {"r²SCAN": -8.7, "PBEsol": -9.9, "RPBE": -7.9, "optB86b-vdW": -8.4}, "800 °C": {"r²SCAN": -0.8, "PBEsol": -1.5, "RPBE": -0.3, "optB86b-vdW": -0.6}}}, "the lowest form, in r²SCAN": {"form": "The guest is on a site of Os, 0.04 Å from its centre. Empty site: Os (3.0 Å from the guest).", "guest's nearest atoms' distances, Å": {"Al": [2.59, 2.59, 2.59, 2.59, 2.61, 2.61, 2.61, 2.61], "Os": [2.97, 2.98, 2.98, 2.98, 2.98]}, "guest's Bader charge, e": -2.52, "guest's Bader volume, Å³": 25.5, "guest's moment, μB": 0.0, "relaxation volume, Å³": -1.9, "atoms around the guest (x y z from it, Å)": "Al 1.51 -1.51 -1.47; Al -1.51 -1.51 -1.47; Al -1.51 1.51 -1.47; Al 1.51 1.51 -1.47; Al 1.49 1.49 1.55; Al 1.49 -1.49 1.55; Al -1.49 -1.49 1.55; Al -1.49 1.49 1.55; Os 0.00 0.00 -2.97; Os -2.98 0.00 0.05; Os 0.00 2.98 0.05; Os 2.98 0.00 0.05; Os 0.00 -2.98 0.05"}, "the highest saddle, in r²SCAN": {"on a hop in which": "an atom of Os moves 3.07 Å", "that atom's nearest atoms' distances, Å": {"Al": [2.4, 2.41, 2.41, 2.41]}, "guest's nearest atoms' distances, Å": {"Al": [2.59, 2.59, 2.59, 2.59, 2.6, 2.6, 2.63, 2.63], "Os": [2.89, 3.0, 3.03, 3.04, 3.04, 3.33]}, "guest's Bader charge, e": -2.38, "guest's Bader volume, Å³": 24.2, "guest's moment, μB": 0.0, "relaxation volume, Å³": 2.0, "atoms around the guest (x y z from it, Å)": "Al 1.45 1.71 1.30; Al 1.45 -1.71 1.30; Al -1.49 1.47 1.53; Al -1.49 -1.47 1.53; Al 1.45 -1.54 -1.51; Al 1.45 1.54 -1.51; Al -1.57 -1.47 -1.51; Al -1.57 1.47 -1.51; Os 2.89 0.00 0.00; Os -0.04 0.00 -3.00; Os -3.03 0.00 0.05; Os -0.11 -3.04 -0.05; Os -0.11 3.04 -0.05; Os 1.45 0.00 3.00"}, "path": {"about": "Energies here are r²SCAN's with the quicker settings, over form A, which is the lowest with the final ones. These hops can be repeated without end, and each round advances the guest by 2.12 Å along [0 1 1] on average.", "forms": {"A": {"energy, eV": 0.0, "form": "The guest is on a site of Os, 0.04 Å from its centre. Empty site: Os (3.0 Å from the guest)."}, "B": {"energy, eV": 0.0, "form": "The guest is on a site of Os, 0.02 Å from its centre. Empty site: Os (4.2 Å from the guest)."}}, "hops": [{"from": "A", "to": "B", "in which": "an atom of Os moves 3.07 Å", "top, eV": 2.85}, {"from": "B", "to": "A", "in which": "an atom of Os moves 3.07 Å", "top, eV": 2.85}, {"from": "A", "to": "A", "in which": "the guest moves 3.07 Å", "top, eV": 2.95}]}, "notes_on_the_results": {"doubts": ["A host atom's hop limits the path, and atoms can take wrong sites well under its top. Cycles with two host atoms on wrong sites weren't tried, so the barrier is an upper bound."]}, "run_times": ["r²SCAN relaxation of the perfect supercell, in our DFT code (108 atoms): 31 s on 16 vCPUs (AMD EPYC).", "r²SCAN single points at the full cutoff, on the fine mesh with a search for lower electronic states, and on the coarse mesh, in our DFT code, 5 runs (107 to 108 atoms): 37 to 46 s each on one H100.", "single points in PBEsol, RPBE, optB86b-vdW, in our DFT code, 3 runs (107 to 108 atoms): 16 to 19 s each on one H100.", "relaxations of a reference crystal or molecule in each functional, in our DFT code, 6 runs (1 to 2 atoms): 6 to 20 s each on 8 vCPUs (AMD EPYC).", "a search for forms and paths with the learned potential PET-MAD-S 1.6, which only proposes structures (107 atoms): 659 s on 8 vCPUs (AMD EPYC).", "a stretch of the search for the lowest path, which is many r²SCAN relaxations and elastic bands, in our DFT code (107 atoms): 63 s on one H100.", "a search for single sites' forms with the learned potential PET-MAD-S 1.6, which only proposes structures (107 atoms): 306 s on 4 vCPUs (Intel Xeon).", "r²SCAN relaxations of one site, in our DFT code (107 atoms): 28 s on 8 vCPUs (AMD EPYC)."]}